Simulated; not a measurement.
{"formula": "Li3Sc3TiSe8", "space_group": "R-3m", "property": "band gap", "method": {"name": "HSE06, without phonons or spin–orbit coupling, but for the values that name the coupling", "program": "dft", "known_error": "In our tests on 150 semiconductors to which it gave 1 to 4 eV, HSE06 missed the measured gap by 0.3 eV on average, and was up to about 1 eV too narrow in ionic ones."}, "notes": ["The change that spin–orbit coupling makes to the gap is from HSE06 made self-consistent with it.", "In our tests on 16 gaps under 4 eV, HSE06 with the coupling was 0.2 eV narrower than measured on average, and it can be 1 eV narrower in an ionic crystal."], "values": {"band_gap_eV": 1.37, "gap_type": "direct", "valence_top_at": "Γ", "conduction_bottom_at": "Γ", "least_direct_gap_eV": 1.37, "band_gap_with_spin_orbit_eV": 1.21, "least_direct_gap_with_spin_orbit_eV": 1.21}, "structure": {"cell": {"a": 7.617, "c": 19.271}, "sites": [["Li", "9d", 0.5, 0, 0.5], ["Sc", "9e", 0.5, 0, 0], ["Ti", "3a", 0, 0, 0], ["Se", "6c", 0, 0, 0.2524], ["Se", "18h", 0.1606, 0.8394, 0.078]], "relaxed_in": "r²SCAN", "starting_structure": "a calculated one from the Alexandria database"}, "ground_state": {"method": "r²SCAN", "program": "dft", "energy_above_hull_meV_per_atom": 15, "band_gap_eV": 0.8, "magnetic_order": "none"}, "run_times": {"this_property": ["HSE06 single point (15 atoms, 4×4×4 k-mesh): 53 s on 16 vCPUs (Intel Xeon).", "r²SCAN+SOC single point with band energies (15 atoms, 50 k-points, with a search for the band edges over many further k-points): 22 s on 16 vCPUs (Intel Xeon).", "HSE06 single point with band energies (15 atoms, 3×3×3 k-mesh, bands at 3 k-points): 37 s on 16 vCPUs (Intel Xeon).", "HSE06+SOC single point (15 atoms, 3×3×3 k-mesh): 3.8 min on 16 vCPUs (Intel Xeon).", "Together these used 90 vCPU-minutes."]}}